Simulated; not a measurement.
{"formula": "AgZnVO4", "space_group": "I-4", "property": "second-order optical susceptibility", "method": {"name": "r²SCAN perturbation theory to third order, for the electrons at low frequency with the ions held", "program": "The DFT code, with our own scripts for the figures over directions", "known_error": "In our tests on 17 crystals with gaps over 1.5 eV in r²SCAN, a main entry was typically 15% from the one measured with infrared light and at worst 3 times it, in NaNO₂, and small entries were far rougher."}, "notes": ["The response has local fields but no excitons, and keeps r²SCAN's own gap, which is about 2.6 eV on its k-mesh, though a mesh can miss the band edges.", "d is half of χ⁽²⁾, in Voigt's notation with x, y and z along a, b and c. Symmetry, and Kleinman's at low frequency, gives the entries that aren't listed, and all change sign in the inverted crystal.", "A powder's d is Kurtz and Perry's root mean square over orientations, which ignores phase matching. The largest d is a size, without its sign.", "Miller's ratio is the powder's d over the cube of the mean linear susceptibility.", "r²SCAN can make the gap of an oxide of Zn far too narrow and the electrons' response too large, as in our tests it made ZnO's d₃₃ three times what Zu et al. (arXiv:2304.14532) measured.", "The remaining notes are on the crystal's structure and ground state.", "r²SCAN puts Cu's and Ag's filled d levels too high, so such a compound's gap is typically 0.8 to 1.5 eV too narrow, and can close."], "structure": {"cell": {"a": 5.113, "c": 8.162}, "sites": [["Ag", "2a", 0, 0, 0], ["Zn", "2b", 0, 0, 0.5], ["V", "2c", 0, 0.5, 0.25], ["O", "8g", 0.1582, 0.2746, 0.3704]], "relaxed_in": "r²SCAN", "starting_structure": "a calculated one from the Alexandria database"}, "values": {"powder_d_pm_per_V": 7.17, "largest_d_with_pump_and_harmonic_polarised_alike_pm_per_V": 9.79, "light_polarised_for_that_d": "at θ = 55° from z and φ = −30° from x", "d_pm_per_V": {"d14": -7.41, "d31": 4.13}, "refractive_indices_for_light_polarised": {"across c": 1.943, "along c": 2.038}, "miller_ratio_pm_per_V": 0.294}, "ground_state": {"method": "r²SCAN", "program": "dft", "energy_above_hull_meV_per_atom": 19, "magnetic_order": "none"}, "run_times": {"this_property": ["r²SCAN DFPT Raman tensors and χ⁽²⁾ with their ground state (7 atoms, 5×5×5 k-mesh, further k-points of its own for the field's response): 23 s on 16 vCPUs (AMD EPYC)."]}}